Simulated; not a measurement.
{"formula": "AlAsTe", "space_group": "P2_13", "property": "Bader charges", "method": {"name": "r²SCAN, with Bader's analysis of the density", "program": "our DFT code", "known_error": "In our tests on over 100 crystals, our DFT code's and VASP's mean charges of an element differed by 0.01 e in the median, and by about 0.3 e at most, in perchlorates, where our DFT code's match a calculation with all the electrons."}, "notes": ["A Bader charge is not an oxidation state: in a salt it's usually smaller, and in an alloy it also counts how the atoms share the space.", "Our own script averages the atoms' charges, and gives any maximum of the density on a bond between two like atoms of a non-metal or metalloid to those atoms.", "The values leave out spin–orbit coupling."], "caution": "The crystal's structure or ground state is in some doubt; see the notes after the results.", "structure": {"cell": {"a": 6.513}, "sites": [["Al", "4a", 0.2771, 0.2771, 0.2771], ["As", "4a", 0.8648, 0.8648, 0.8648], ["Te", "4a", 0.635, 0.635, 0.635]], "relaxed_in": "r²SCAN", "starting_structure": "a calculated one from the Alexandria database"}, "values": {"mean_charges_e": {"Al": 1.96, "As": -1.24, "Te": -0.72}, "mean_basin_volumes_Å3": {"Al": 7.5, "As": 28.4, "Te": 33.2}}, "ground_state": {"method": "r²SCAN", "program": "our DFT code", "energy_above_hull_meV_per_atom": 92, "magnetic_order": "none"}, "notes_on_the_results": {"notes": ["The remaining notes are on the crystal's structure and ground state.", "Without spin–orbit coupling, a narrow gap in r²SCAN of a compound of Sb, Te, Hg or Tl can be too wide as well as too narrow."]}, "run_times": {"this_property": ["Our DFT code, r²SCAN single point with Bader charges (12 atoms, 128 k-points): 27 s on 4 vCPUs (AMD EPYC)."]}}